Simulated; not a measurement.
{"material": "LaSc₀.₇₅In₀.₂₅O₃/SrZr₀.₂₅Hf₀.₇₅O₃ on LaSc₀.₇₅In₀.₂₅O₃(001)", "family": "junctions of perovskite oxides", "design": {"substrate": "LaSc0.75In0.25O3", "face": "001", "first": "LaSc0.75In0.25O3", "second": "SrZr0.25Hf0.75O3"}, "junction": "LaSc₀.₇₅In₀.₂₅O₃/SrZr₀.₂₅Hf₀.₇₅O₃ on LaSc₀.₇₅In₀.₂₅O₃(001)", "structure": "perovskite", "substrate": "LaSc₀.₇₅In₀.₂₅O₃", "face": "(001)", "method": {"program": "dft", "version": "0.2.0 for most permittivities and relaxations of superlattices", "settings": "PAW at 520 eV. Each layer is relaxed in r²SCAN as a strained bulk crystal. Its band edges are those of a dielectric-dependent hybrid, which is PBE0 with its share of exact exchange set once to the inverse of the layer's electronic permittivity in r²SCAN. r²SCAN adds the shifts from a finer k-mesh and from spin–orbit coupling. The potentials at the atoms of an r²SCAN superlattice line up the two layers, whose middles are held while the interfaces relax, and the barriers are the mean of its two interfaces'."}, "check_against_measurements": {"summary": "The barrier for holes was compared with five measured junctions (Schafranek et al., 2011; Treske et al., 2015; Baniecki et al., 2017; Kim et al., 2019; Hoffmann et al., 2026), which are too few for a verdict. Two of the five are photoemission values that their authors think 0.3 and 0.4 eV too small, and two more junctions were left out since laboratories disagree. Its mean error was 0.58 eV in a value, more than the measured values' mean size of 0.34 eV, and 0.43 eV in a change between two junctions, which beats predicting no change (0.73 eV) only through one of the five. Two barriers calculated as 1.1 eV were measured as 0.16 and 0.30 eV, and one calculated as −0.54 eV as 0.15 eV. HSE06, which hadn't been chosen beforehand, did better on the same five, with 0.37 eV in a value and 0.16 eV in a change. The barrier for electrons did worse than predicting no change, with a mean error of 1.2 eV on six junctions, whose values were derived from valence offsets and gaps, or from tunnelling fits that their authors call underestimates (Kim et al., 2017 and 2019; Cho et al., 2021). Alloys and the gaps are unchecked.", "properties": {"barrier for holes": {"bar": "missed, with too few cases, an error in a change of 0.43 eV, against a bar of 0.35 and 0.73 for predicting no change, and an error in a value of 0.58 eV, against a bar of 0.17", "least_change_taken_as_resolved": "0.75 eV"}}, "failed": {"barrier for electrons": "an error in a change of 0.83 eV, against a bar of 0.13 and 0.27 for predicting no change"}}, "warnings": "An alloy is one small ordered cell, the interfaces are undoped, and the atoms don't vibrate. Whether a layer could be grown, or would relax its strain, separate or take another structure, is untested. Each bulk layer keeps a centre of inversion, so a ferroelectric is calculated unpolarised. The superlattice's free planes can polarise. In five junctions with a titanate, barring their moves in the plane changed the r²SCAN line-up by up to 0.05 eV. Relaxed in the DFT code's r²SCAN, eleven alloys' lattice constants lay from 0.1% below to 0.8% above the interpolated ones, so an alloy's strains can be out by that much. Two B cations in equal amounts are in rock-salt order, whose gap may be far from a random alloy's. The layers share an AO plane at one interface and a BO₂ plane at the other, and the barriers are the mean of the two. Those planes leave no charge even where the cations' valences differ, so any electron gas is left out.", "definitions": "The barrier for electrons is the second layer's conduction edge less the first's, and that for holes is the first's valence edge less the second's. Of the four methods, the last is the result, and the only one that the check against measurements speaks of. The substrate only sets the lattice in the plane. Strain is positive under tension, against a lattice that in an alloy is interpolated linearly between calculated ones.", "barriers_from_the_first_layer_into_the_second_eV": {"r²SCAN": {"electrons": -0.384, "holes": 0.415}, "HSE06": {"electrons": -0.754, "holes": 0.476}, "dielectric-dependent hybrid": {"electrons": -0.638, "holes": 0.61}, "that hybrid with spin–orbit coupling": {"electrons": -0.679, "holes": 0.576}}, "calculated_alignment": "staggered (type II)", "layers": [{"material": "LaSc₀.₇₅In₀.₂₅O₃", "is_an_ordered_model_of_an_alloy": true, "strains_along_the_cell_vectors_in_the_plane_percent": [0.0, 0.0], "principal_strains_in_the_plane_percent": [0.0, 0.0], "strain_along_the_growth_percent": -0.08, "mean_bonds_A": {"In–O": 2.158, "Sc–O": 2.107}, "mean_B_O_B_angles_degrees": {"in the plane": 148.2, "across the plane": 146.2}, "electronic_permittivity_r2scan": 4.57, "share_of_exact_exchange": 0.219, "orbitals_of_the_edges_r2scan": {"valence": {"O 2p": 0.938, "In 4d": 0.015, "Sc 3d": 0.006, "La 5p": 0.021, "La 5d": 0.012}, "conduction": {"O 2p": 0.028, "Sc 3d": 0.597, "La 5d": 0.078, "La 4f": 0.295}}, "gap_eV": {"r²SCAN": 4.562, "HSE06": 5.937, "dielectric-dependent hybrid": 6.367, "that hybrid with spin–orbit coupling": 6.37}, "structure_before_relaxing_A": {"symbols": ["O", "O", "O", "O", "O", "O", "O", "O", "O", "O", "O", "O", "In", "Sc", "Sc", "Sc", "La", "La", "La", "La"], "cell": [[5.759, 0.0, 0.0], [0.0, 5.759, 0.0], [0.0, 0.0, 8.145]], "positions": [[1.295775, 1.583725, -0.203611], [4.175275, 1.295775, 0.203611], [1.583725, 4.463225, -0.203611], [4.463225, 4.175275, 0.203611], [0.287969, 0.0, 2.03625], [2.591531, 2.8795, 2.03625], [1.295775, 1.583725, 4.276111], [4.175275, 1.295775, 3.868889], [1.583725, 4.463225, 4.276111], [4.463225, 4.175275, 3.868889], [-0.287969, 0.0, 6.10875], [3.167469, 2.8795, 6.10875], [0.0, 0.0, 0.0], [2.8795, 2.8795, 0.0], [0.0, 0.0, 4.0725], [2.8795, 2.8795, 4.0725], [2.8795, 0.0, 2.03625], [0.0, 2.8795, 2.03625], [2.8795, 0.0, 6.10875], [0.0, 2.8795, 6.10875]]}, "structure_after_relaxing_A": {"symbols": ["O", "O", "O", "O", "O", "O", "O", "O", "O", "O", "O", "O", "In", "Sc", "Sc", "Sc", "La", "La", "La", "La"], "cell": [[5.759, 0.0, 0.0], [-0.0, 5.759, 0.0], [-0.003868, -0.005458, 8.13837]], "positions": [[1.183511, 1.737525, 7.692084], [4.015991, 1.181453, 0.455403], [1.739142, 4.572089, 7.682967], [4.571622, 4.016017, 0.446286], [0.591796, 0.193864, 2.073004], [2.298859, 3.069433, 2.038697], [1.189447, 1.693739, 4.503311], [4.068217, 1.182458, 3.642292], [1.686915, 4.571083, 4.496078], [4.565685, 4.059802, 3.635059], [5.163336, -0.199322, 6.065366], [3.456273, 2.684109, 6.099673], [0.0, 0.0, 0.0], [2.8795, 2.8795, 0.0], [-0.001934, -0.002729, 4.069185], [2.877566, 2.876771, 4.069185], [2.941486, -0.244547, 2.051728], [-0.056803, 2.638527, 2.04786], [2.813646, 0.239089, 6.086642], [0.052935, 3.115015, 6.09051]]}}, {"material": "SrZr₀.₂₅Hf₀.₇₅O₃", "is_an_ordered_model_of_an_alloy": true, "strains_along_the_cell_vectors_in_the_plane_percent": [-0.5, -0.5], "principal_strains_in_the_plane_percent": [-0.5, -0.5], "strain_along_the_growth_percent": 0.25, "mean_bonds_A": {"Zr–O": 2.093, "Hf–O": 2.08}, "mean_B_O_B_angles_degrees": {"in the plane": 156.8, "across the plane": 157.6}, "electronic_permittivity_r2scan": 4.12, "share_of_exact_exchange": 0.242, "orbitals_of_the_edges_r2scan": {"valence": {"O 2p": 0.98, "Hf 5p": 0.007, "Hf 4f": 0.007}, "conduction": {"O 2p": 0.026, "Zr 4d": 0.389, "Hf 5d": 0.584}}, "gap_eV": {"r²SCAN": 4.593, "HSE06": 5.659, "dielectric-dependent hybrid": 6.338, "that hybrid with spin–orbit coupling": 6.267}, "structure_before_relaxing_A": {"symbols": ["O", "O", "O", "O", "O", "O", "O", "O", "O", "O", "O", "O", "Zr", "Hf", "Hf", "Hf", "Sr", "Sr", "Sr", "Sr"], "cell": [[5.759, 0.0, 0.0], [0.0, 5.759, 0.0], [0.0, 0.0, 8.209705]], "positions": [[1.295775, 1.583725, -0.205254], [4.175275, 1.295775, 0.205254], [1.583725, 4.463225, -0.205254], [4.463225, 4.175275, 0.205254], [0.287934, 0.0, 2.052426], [2.591566, 2.8795, 2.052426], [1.295775, 1.583725, 4.310107], [4.175275, 1.295775, 3.899598], [1.583725, 4.463225, 4.310107], [4.463225, 4.175275, 3.899598], [-0.287934, 0.0, 6.157279], [3.167434, 2.8795, 6.157279], [0.0, 0.0, 0.0], [2.8795, 2.8795, 0.0], [0.0, 0.0, 4.104852], [2.8795, 2.8795, 4.104852], [2.8795, 0.0, 2.052426], [0.0, 2.8795, 2.052426], [2.8795, 0.0, 6.157279], [0.0, 2.8795, 6.157279]]}, "structure_after_relaxing_A": {"symbols": ["O", "O", "O", "O", "O", "O", "O", "O", "O", "O", "O", "O", "Zr", "Hf", "Hf", "Hf", "Sr", "Sr", "Sr", "Sr"], "cell": [[5.759, 0.0, 0.0], [0.0, 5.759, 0.0], [-0.00075, -0.001744, 8.205807]], "positions": [[1.226639, 1.66194, 7.906677], [4.094859, 1.225693, 0.296883], [1.663391, 4.531562, 7.908924], [4.531611, 4.095316, 0.299129], [0.397938, 0.090062, 2.060587], [2.485655, 2.965641, 2.052391], [1.242383, 1.636905, 4.400732], [4.121766, 1.241533, 3.807353], [1.636484, 4.515722, 4.398454], [4.515867, 4.120351, 3.805075], [5.360312, -0.091806, 6.14522], [3.272595, 2.791615, 6.153416], [0.0, -0.0, -0.0], [2.8795, 2.8795, -0.0], [-0.000375, -0.000872, 4.102903], [2.879125, 2.878628, 4.102903], [2.909063, -0.155411, 2.057216], [-0.029411, 2.72509, 2.057863], [2.849187, 0.153667, 6.148591], [0.028661, 3.032166, 6.147944]]}}], "superlattice": {"thicknesses_A": {"LaSc₀.₇₅In₀.₂₅O₃": 22.4, "SrZr₀.₂₅Hf₀.₇₅O₃": 26.7}, "atoms_held": [1, 3, 6, 8, 11, 14, 17, 20, 23, 26, 29, 31, 34, 36, 39, 42, 45, 48, 51, 53, 56, 59, 63, 66, 70, 73, 76, 79, 82, 85, 89, 92, 95, 98, 102, 105, 108, 111, 115, 118], "structure_before_relaxing_A": {"symbols": ["O", "O", "O", "O", "O", "O", "O", "O", "O", "O", "O", "O", "O", "O", "O", "O", "O", "O", "O", "O", "O", "O", "O", "O", "O", "O", "O", "O", "O", "O", "O", "O", "O", "In", "In", "In", "Sc", "Sc", "Sc", "Sc", "Sc", "Sc", "Sc", "Sc", "La", "La", "La", "La", "La", "La", "La", "La", "La", "La", "La", "O", "O", "O", "O", "O", "O", "O", "O", "O", "O", "O", "O", "O", "O", "O", "O", "O", "O", "O", "O", "O", "O", "O", "O", "O", "O", "O", "O", "O", "O", "O", "O", "O", "O", "O", "O", "O", "O", "O", "Zr", "Zr", "Zr", "Hf", "Hf", "Hf", "Hf", "Hf", "Hf", "Hf", "Hf", "Hf", "Hf", "Sr", "Sr", "Sr", "Sr", "Sr", "Sr", "Sr", "Sr", "Sr", "Sr", "Sr", "Sr", "Sr"], "cell": [[5.759, 0.0, 0.0], [-0.0, 5.759, 0.0], [-0.013075, -0.020678, 49.04939]], "positions": [[1.174304, 1.722306, 48.603104], [1.183511, 1.737525, 7.692084], [1.179643, 1.732067, 15.830454], [4.012123, 1.175995, 8.593773], [4.008255, 1.170537, 16.732143], [1.729935, 4.55687, 48.593987], [1.739142, 4.572089, 7.682967], [1.735274, 4.566631, 15.821337], [4.567754, 4.010559, 8.584656], [4.563886, 4.005101, 16.723026], [0.591796, 0.193864, 2.073004], [0.587928, 0.188406, 10.211374], [0.58406, 0.182948, 18.349744], [2.298859, 3.069433, 2.038697], [2.294991, 3.063975, 10.177067], [2.291123, 3.058517, 18.315437], [1.189447, 1.693739, 4.503311], [1.185579, 1.688281, 12.641681], [1.181711, 1.682823, 20.780051], [4.068217, 1.182458, 3.642292], [4.064349, 1.177, 11.780662], [4.060481, 1.171542, 19.919032], [1.686915, 4.571083, 4.496078], [1.683047, 4.565625, 12.634448], [1.679179, 4.560167, 20.772818], [4.565685, 4.059802, 3.635059], [4.561817, 4.054344, 11.773429], [4.557949, 4.048886, 19.911799], [5.163336, 5.559678, 6.065366], [5.159468, 5.55422, 14.203736], [3.456273, 2.684109, 6.099673], [3.452405, 2.678651, 14.238043], [3.448537, 2.673193, 22.376413], [-0.0, 0.0, -0.0], [5.755132, 5.753542, 8.13837], [5.751264, 5.748084, 16.27674], [2.875632, 2.874042, 8.13837], [2.871764, 2.868584, 16.27674], [5.757066, 5.756271, 4.069185], [5.753198, 5.750813, 12.207555], [5.74933, 5.745355, 20.345925], [2.877566, 2.876771, 4.069185], [2.873698, 2.871313, 12.207555], [2.86983, 2.865855, 20.345925], [2.941486, 5.514453, 2.051728], [2.937618, 5.508995, 10.190098], [2.93375, 5.503537, 18.328468], [5.702197, 2.638527, 2.04786], [5.698329, 2.633069, 10.18623], [5.694461, 2.627611, 18.3246], [2.813646, 0.239089, 6.086642], [2.809778, 0.233631, 14.225012], [0.052935, 3.115015, 6.09051], [0.049067, 3.109557, 14.22888], [0.045199, 3.104099, 22.36725], [1.216565, 1.648239, 24.132839], [1.215815, 1.646495, 32.338646], [1.215065, 1.644751, 40.544453], [4.084034, 1.210248, 24.728852], [4.083284, 1.208504, 32.934659], [4.082534, 1.20676, 41.140466], [4.094859, 1.225693, 0.296883], [1.653317, 4.517861, 24.135086], [1.652567, 4.516117, 32.340893], [1.651817, 4.514373, 40.5467], [4.520786, 4.079871, 24.731098], [4.520036, 4.078127, 32.936905], [4.519286, 4.076383, 41.142712], [4.531611, 4.095316, 0.299129], [0.387114, 0.074617, 26.492556], [0.386364, 0.072873, 34.698363], [0.385614, 0.071129, 42.90417], [2.47483, 2.950196, 26.48436], [2.47408, 2.948452, 34.690167], [2.47333, 2.946708, 42.895974], [1.231559, 1.62146, 28.832701], [1.230809, 1.619716, 37.038508], [1.230059, 1.617972, 45.244315], [4.110941, 1.226088, 28.239322], [4.110191, 1.224344, 36.445129], [4.109441, 1.2226, 44.650936], [1.625659, 4.500277, 28.830423], [1.624909, 4.498533, 37.03623], [1.624159, 4.496789, 45.242037], [4.505042, 4.104906, 28.237044], [4.504292, 4.103162, 36.442851], [4.503542, 4.101418, 44.648658], [5.350238, 5.653493, 22.371382], [5.349488, 5.651749, 30.577189], [5.348738, 5.650005, 38.782996], [5.347988, 5.648261, 46.988803], [3.26177, 2.77617, 30.585385], [3.26102, 2.774426, 38.791192], [3.26027, 2.772682, 46.996999], [5.748176, 5.743555, 24.431969], [5.747426, 5.741811, 32.637776], [5.746676, 5.740067, 40.843583], [2.868676, 2.864055, 24.431969], [2.867926, 2.862311, 32.637776], [2.867176, 2.860567, 40.843583], [2.8795, 2.8795, 0.0], [5.747801, 5.742683, 28.534872], [5.74705, 5.740939, 36.740679], [5.7463, 5.739195, 44.946486], [2.8683, 2.863183, 28.534872], [2.86755, 2.861439, 36.740679], [2.8668, 2.859695, 44.946486], [2.898239, 5.588144, 26.489185], [2.897489, 5.5864, 34.694992], [2.896739, 5.584656, 42.900799], [5.718765, 2.709645, 26.489832], [5.718015, 2.707901, 34.695639], [5.717265, 2.706157, 42.901446], [2.839112, 0.139966, 22.374753], [2.838362, 0.138222, 30.58056], [2.837612, 0.136478, 38.786367], [2.836862, 0.134734, 46.992174], [0.017837, 3.016721, 30.579913], [0.017087, 3.014977, 38.78572], [0.016337, 3.013233, 46.991527]]}, "structure_after_relaxing_A": {"symbols": ["O", "O", "O", "O", "O", "O", "O", "O", "O", "O", "O", "O", "O", "O", "O", "O", "O", "O", "O", "O", "O", "O", "O", "O", "O", "O", "O", "O", "O", "O", "O", "O", "O", "In", "In", "In", "Sc", "Sc", "Sc", "Sc", "Sc", "Sc", "Sc", "Sc", "La", "La", "La", "La", "La", "La", "La", "La", "La", "La", "La", "O", "O", "O", "O", "O", "O", "O", "O", "O", "O", "O", "O", "O", "O", "O", "O", "O", "O", "O", "O", "O", "O", "O", "O", "O", "O", "O", "O", "O", "O", "O", "O", "O", "O", "O", "O", "O", "O", "O", "Zr", "Zr", "Zr", "Hf", "Hf", "Hf", "Hf", "Hf", "Hf", "Hf", "Hf", "Hf", "Hf", "Sr", "Sr", "Sr", "Sr", "Sr", "Sr", "Sr", "Sr", "Sr", "Sr", "Sr", "Sr", "Sr"], "cell": [[5.759, 0.0, 0.0], [0.0, 5.759, 0.0], [-0.013075, -0.020678, 49.04939]], "positions": [[1.153954, 1.765682, 48.768855], [1.183511, 1.737525, 7.692084], [1.177848, 1.730467, 15.825379], [4.012123, 1.175995, 8.593773], [4.002475, 1.166795, 16.736442], [1.78195, 4.590965, 48.764211], [1.739142, 4.572089, 7.682967], [1.731692, 4.565461, 15.819258], [4.567754, 4.010559, 8.584656], [4.559949, 4.007476, 16.73554], [0.566779, 0.183755, 2.085896], [0.587928, 0.188406, 10.211374], [0.576584, 0.182547, 18.349498], [2.334267, 3.04307, 2.041117], [2.294991, 3.063975, 10.177067], [2.296257, 3.0465, 18.308791], [1.18995, 1.69779, 4.498999], [1.185579, 1.688281, 12.641681], [1.137405, 1.699701, 20.736934], [4.068472, 1.185521, 3.650911], [4.064349, 1.177, 11.780662], [4.058487, 1.179424, 19.930383], [1.69397, 4.574356, 4.485819], [1.683047, 4.565625, 12.634448], [1.597901, 4.488135, 20.725748], [4.567477, 4.056775, 3.646676], [4.561817, 4.054344, 11.773429], [4.532227, 4.050781, 19.962407], [5.162889, 5.557246, 6.069419], [5.159468, 5.55422, 14.203736], [3.456812, 2.683787, 6.103111], [3.452405, 2.678651, 14.238043], [3.39208, 2.759113, 22.412835], [0.013785, -0.003296, -0.019513], [5.755132, 5.753542, 8.13837], [5.747831, 5.749538, 16.278813], [2.875632, 2.874042, 8.13837], [2.869631, 2.867891, 16.27889], [5.751195, 5.753332, 4.071109], [5.753198, 5.750813, 12.207555], [5.754549, 5.743975, 20.345842], [2.889291, 2.880157, 4.085808], [2.873698, 2.871313, 12.207555], [2.83454, 2.852409, 20.336111], [2.921785, 5.535842, 2.058168], [2.937618, 5.508995, 10.190098], [2.928007, 5.505713, 18.340371], [5.708881, 2.63226, 2.052724], [5.698329, 2.633069, 10.18623], [5.688303, 2.632839, 18.343628], [2.813221, 0.237766, 6.089871], [2.809778, 0.233631, 14.225012], [0.054941, 3.114187, 6.092918], [0.049067, 3.109557, 14.22888], [0.027523, 3.097777, 22.278942], [1.176249, 1.693323, 24.048072], [1.215815, 1.646495, 32.338646], [1.215752, 1.642994, 40.537526], [4.067807, 1.210945, 24.771867], [4.083284, 1.208504, 32.934659], [4.081921, 1.207545, 41.13608], [4.042365, 1.238872, 0.467489], [1.621358, 4.500735, 24.080837], [1.652567, 4.516117, 32.340893], [1.650117, 4.512496, 40.542127], [4.516481, 4.082857, 24.760365], [4.520036, 4.078127, 32.936905], [4.516404, 4.076504, 41.139593], [4.531097, 4.049928, 0.465071], [0.408516, 0.090713, 26.486522], [0.386364, 0.072873, 34.698363], [0.388244, 0.07405, 42.899269], [2.458212, 2.952383, 26.478793], [2.47408, 2.948452, 34.690167], [2.466233, 2.943745, 42.891276], [1.233927, 1.622926, 28.837376], [1.230809, 1.619716, 37.038508], [1.232422, 1.621504, 45.246256], [4.116636, 1.234695, 28.235026], [4.110191, 1.224344, 36.445129], [4.110687, 1.233245, 44.628463], [1.623645, 4.501369, 28.82895], [1.624909, 4.498533, 37.03623], [1.623866, 4.495758, 45.234134], [4.497917, 4.116208, 28.227502], [4.504292, 4.103162, 36.442851], [4.494287, 4.106434, 44.62396], [5.286289, 5.575985, 22.408556], [5.350345, 5.652873, 30.573815], [5.348738, 5.650005, 38.782996], [5.305526, 5.619181, 46.953412], [3.262046, 2.779366, 30.582538], [3.26102, 2.774426, 38.791192], [3.283691, 2.757013, 47.000567], [5.723802, 5.763367, 24.422043], [5.747426, 5.741811, 32.637776], [5.746922, 5.739548, 40.846465], [2.878183, 2.872294, 24.42102], [2.867926, 2.862311, 32.637776], [2.865669, 2.859673, 40.840374], [2.847126, 2.885027, -0.029179], [5.750606, 5.746567, 28.531309], [5.74705, 5.740939, 36.740679], [5.737994, 5.745687, 44.952658], [2.865234, 2.863902, 28.531954], [2.86755, 2.861439, 36.740679], [2.867692, 2.863752, 44.930179], [2.900843, 5.581533, 26.508584], [2.897489, 5.5864, 34.694992], [2.894431, 5.58466, 42.894405], [5.713713, 2.714958, 26.498929], [5.718015, 2.707901, 34.695639], [5.713851, 2.704743, 42.895875], [2.815, 0.173047, 22.30581], [2.838725, 0.139179, 30.584436], [2.837612, 0.136478, 38.786367], [2.830271, 0.147003, 46.961391], [0.018041, 3.018967, 30.584268], [0.017087, 3.014977, 38.78572], [0.019055, 3.047076, 46.96916]]}}, "run_times": ["r²SCAN relaxation of a strained layer in the DFT code, 4 runs (20 atoms): 95 to 150 s each on 16 vCPUs (AMD EPYC, Intel Xeon).", "r²SCAN bands and permittivity of a strained layer in the DFT code, 2 runs (20 atoms): 223 to 268 s each on 16 vCPUs (Intel Xeon).", "r²SCAN, HSE06, dielectric-dependent hybrid and spin–orbit levels of a strained layer in the DFT code, 2 runs (20 atoms): 290 to 395 s each on 16 vCPUs (Intel Xeon).", "r²SCAN relaxation of the superlattice (120 atoms): 574 s on 16 vCPUs (Intel Xeon)."]}